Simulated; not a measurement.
{"formula": "Cr2CoNi", "space_group": "Pmmm", "property": "orbital make-up of the electronic states", "method": {"name": "r²SCAN, with Löwdin's projections of the states", "program": "our DFT code", "known_error": "In our tests on 61 crystals, our DFT code and VASP agreed within 0.05 eV on a centre and 1 point on a share nine times in ten, but another choice of orbitals often changes a share by 10 to 60% of itself, and typically moves a centre by 0.1 eV, or by 0.3 for an early metal's d and 0.7 for a metal's p."}, "notes": ["Our DFT code projects the states on free atoms' orbitals, made orthogonal by Löwdin's method, and our own script averages over energy, so counts and shares are approximate.", "A shell's centre is the mean energy of the middle 80% of its filled states, over all its element's atoms, and its marks are the means around their 10% and 90% points. Its count includes its share of the bonds, so a formally empty shell has one too.", "Energies are from the Fermi level, and states are counted down to −12 eV, or −17 for Cr 3d. A shell may have gaps between its marks, so its centre is a mean and needn't be a level. Weight in a distant band can pull a mark far out, and the centre too.", "Densities of states are of both spins, and are converged to about 5%, except beside narrow peaks and in dips. Those at the Fermi level are averaged over about 0.1 eV, so beside a steep edge they take in its tail.", "The rest of the states lies in shells that aren't named, such as most elements' outer s, or in no orbital, as between the atoms. Most metals' empty p shells aren't projected on, so their neighbours' counts and shares take in part of that weight.", "The remaining notes are on the crystal's structure and ground state.", "r²SCAN puts the magnetic metals Cr, Fe and Co too low in energy beside many of their compounds, so one that has been made can seem unstable, most of all where that element is among its competing phases.", "r²SCAN can give a metal moments that are too large, or that the real one lacks, and can choose the wrong order."], "values": {"filled_shells": {"Cr 3d": {"electrons_per_atom": 5.1, "centre_eV": -2.07, "lower_mark_eV": -4.1, "upper_mark_eV": -0.5}, "Co 3d": {"electrons_per_atom": 7.8, "centre_eV": -1.83, "lower_mark_eV": -3.6, "upper_mark_eV": -0.5}, "Ni 3d": {"electrons_per_atom": 8.8, "centre_eV": -2.22, "lower_mark_eV": -3.7, "upper_mark_eV": -0.8}}, "states_at_the_fermi_level_per_eV_per_atom": 1.0, "mean_states_per_eV_per_atom_in_ranges_from_the_fermi_level": {"−1.5 to 0 eV": 1.81, "−0.3 to 0 eV": 1.18, "0 to 0.3 eV": 0.74, "0 to 1.5 eV": 0.51}, "shares_at_the_fermi_level_percent": {"Cr 3d": 44, "Co 3d": 24, "Ni 3d": 18, "the rest": 14}, "states_at_the_fermi_level_per_eV_per_atom_of_its_element": {"Cr 3d": 0.87, "Co 3d": 0.96, "Ni 3d": 0.71}}, "structure": {"cell": {"a": 2.499, "b": 3.66, "c": 5.006}, "sites": [["Cr", "2q", 0, 0, 0.2465], ["Co", "1f", 0.5, 0.5, 0], ["Ni", "1h", 0.5, 0.5, 0.5]], "relaxed_in": "r²SCAN", "starting_structure": "a calculated one from the Alexandria database"}, "ground_state": {"method": "r²SCAN", "program": "our DFT code", "energy_above_hull_meV_per_atom": 142, "magnetic_order": "antiferromagnetic"}, "notes_on_the_results": {"notes": ["Within 1.5 eV of the Fermi level the density of states, per eV and atom and averaged over about 0.1 eV, is highest (2.46) at −1.40 eV. Within 1.5 eV of the Fermi level it is lowest (0.11) at +1.35 eV."]}, "run_times": {"this_property": ["Our DFT code, r²SCAN single point with density of states (8 atoms, 490 k-points, 3,042-point k-mesh for the density of states, spin-polarised): 35 s on 16 vCPUs (Intel Xeon)."]}}